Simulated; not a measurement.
{"formula": "C17H16Cl2N2", "space_group": "P-1", "property": "effective masses", "method": {"name": "r²SCAN+rVV10 without spin–orbit coupling or phonons, as the bare bands' conductivity masses, averaged over each edge's carriers at 300 K", "program": "The DFT code and BoltzTraP2 26.3.1", "known_error": "We have no test on crystals of molecules or on bands as narrow as its electrons', whose masses depend strongly on the functional, and whose real carriers often hop as small polarons."}, "notes": ["A carrier's mass is the harmonic mean over directions.", "The distance to the next band is the least at one k-point, among the states within 0.1 eV of the edge.", "Values are capped at 50 mₑ. A heavier mass is only rough, and the interpolation's noise can make it far too light.", "Coordinates of k are in the reciprocal axes of the conventional cell.", "The remaining notes are on the crystal's structure and ground state.", "In a crystal of molecules, the gap in r²SCAN+rVV10 was typically 35 to 45% narrower than by G₀W₀ in our tests."], "values": {"electron_mass_mₑ": 7.4, "electron_masses_by_direction_mₑ": {"at 3° from a": 3.2, "at 8° from the normal to the ac plane": 13, "at 2° from the normal to the ab plane": "over 50"}, "electron_density_of_states_mass_mₑ": 7.9, "effective_density_of_conduction_states_at_300_K_per_cm3": 5.6e+20, "conduction_bottom_at": "near k = (−0.07, 0.29, 0.5)", "distance_to_the_next_conduction_band_eV": 0.0, "hole_mass_mₑ": 2.4, "hole_masses_by_direction_mₑ": {"at 3° from [110]": 0.9, "at 22° from [1−10]": 10, "at 15° from the normal to the ab plane": 39}, "hole_density_of_states_mass_mₑ": 3.9, "effective_density_of_valence_states_at_300_K_per_cm3": 2e+20, "valence_top_at": "zone-boundary point k = (0.5, 0.5, 0.5)", "distance_to_the_next_valence_band_eV": 0.18}, "structure": {"cell": {"a": 7.412, "b": 9.137, "c": 11.779, "alpha": 81.77, "beta": 71.97, "gamma": 82.69}, "sites": [["C", "2i", -0.0134, 0.172, 0.3658], ["C", "2i", 0.0626, 0.7246, 0.5511], ["C", "2i", 0.063, 0.2913, 0.5113], ["C", "2i", 0.0763, 0.7194, 0.1331], ["C", "2i", 0.1194, 0.8643, 0.0906], ["C", "2i", 0.1619, 0.0893, 0.34], ["C", "2i", 0.1837, 0.6061, 0.0684], ["C", "2i", 0.2397, 0.2074, 0.4886], ["C", "2i", 0.2669, 0.8969, 0.9857], ["C", "2i", 0.2884, 0.1095, 0.4007], ["C", "2i", 0.3006, 0.0524, 0.945], ["C", "2i", 0.3333, 0.6347, 0.9643], ["C", "2i", 0.3748, 0.78, 0.9236], ["C", "2i", 0.3778, 0.2214, 0.5512], ["C", "2i", 0.4391, 0.2544, 0.8224], ["C", "2i", 0.4542, 0.5323, 0.3326], ["C", "2i", 0.497, 0.307, 0.6885], ["H", "2i", 0.0405, 0.3047, 0.7863], ["H", "2i", 0.0269, 0.3708, 0.5767], ["H", "2i", 0.0348, 0.9543, 0.1391], ["H", "2i", 0.1967, 0.6567, 0.5376], ["H", "2i", 0.2018, 0.0122, 0.2726], ["H", "2i", 0.212, 0.1317, 1.0062], ["H", "2i", 0.3086, 0.3196, 0.8691], ["H", "2i", 0.3408, 0.5201, 0.2942], ["H", "2i", 0.4158, 0.5439, 0.9166], ["H", "2i", 0.3763, 0.7649, 0.3546], ["H", "2i", 0.428, 0.0485, 0.378], ["H", "2i", 0.4066, 0.4947, 0.4284], ["H", "2i", 0.4204, 0.5406, 0.7082], ["H", "2i", 0.4914, 0.8041, 0.8431], ["H", "2i", 0.4466, 0.7229, 0.1435], ["H", "2i", 0.5185, 0.1619, 0.5158], ["N", "2i", 0.3426, 0.2982, 0.6388], ["N", "2i", 0.4205, 0.0961, 0.8463], ["Cl", "2i", 0.1293, 0.4246, 0.1202], ["Cl", "2i", 0.1735, 0.8494, 0.7101]], "relaxed_in": "r²SCAN+rVV10", "starting_structure": "a measured one from the Crystallography Open Database"}, "ground_state": {"method": "r²SCAN+rVV10", "program": "dft", "energy_above_hull_meV_per_atom": 267, "magnetic_order": "none"}, "notes_on_the_results": {"notes": ["Electrons, whose edge lies at a point near k = (−0.07, 0.29, 0.5): 3.16 mₑ at 3° from a, 13.1 at 8° from the normal to the ac plane and 67 at 2° from the normal to the ab plane, with a harmonic mean of 7.35. Their density-of-states mass, with all bands and valleys, is 7.95 mₑ. At the edge's own wavevector, the next band lies 0.11 eV higher. Among the states within 0.1 eV of the edge, that vertical distance falls to zero.", "The remaining notes are on the crystal's structure and ground state.", "Its volume ends 7% smaller than in the measured structure from which it began. The calculation leaves out thermal and zero-point expansion."]}, "run_times": {"this_property": ["r²SCAN+rVV10 single point with band energies, 6 runs (74 atoms, 12 k-points): from 16 s (bands at 1 k-point) to 1.9 min (bands at 289 k-points) on 16 vCPUs (Intel Xeon), summing to 7.7 min.", "BoltzTraP2, band interpolation and Boltzmann transport (74 atoms, 9 bands, 561 irreducible k-points): 4 s on 4 vCPUs (AMD EPYC).", "Together these used 2.1 vCPU-hours."]}}